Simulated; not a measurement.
{"title": "Be in place of In, by its depth in InSb(110)", "sort": "surface segregation", "process": "epitaxy on InSb from the vapour, or its doping, pretreatment or contamination", "equation": "Be (deep) + In (shallow) → Be (shallow) + In (deep)", "surface": "InSb(110): unreconstructed, and the face of cleavage rather than the usual one of growth. It is clean.", "series": [{"series": "surface segregation, as the crystal changes (dopant: Be; its sublattice: cation sites; face: (110); cover: none)", "what_changes": "the crystal", "here": "InSb"}, {"series": "surface segregation, as the dopant changes (its sublattice: cation sites; crystal: InSb; face: (110); cover: none)", "what_changes": "the dopant", "here": "Be"}], "method": {"slab": "The slab has 9 atomic layers, and was built at the bulk's r²SCAN+rVV10 lattice constants. Its lowest layer is held, as is the underside's ending of H. The top's reconstruction and cover were chosen, and weren't tested against others. The dopant was relaxed from the lattice's sites. No other form, such as an interstitial, was searched for. For this record DFT relaxed all but the 24 held atoms of the slab's 120 (BeIn₅₃Sb₅₄H₁₂), in a periodic cell of 13.83 by 13.04 Å at 90° (1.80 nm²) that is 32.5 Å high.", "dft": "Plane-wave PAW DFT in our DFT code, with a cutoff of 510 eV (around which the plane waves fade out), a 2×2 mesh of k-points shifted from Γ by 0.5 and 0.5 of a step, Gaussian smearing of 0.02 eV and a dipole correction. Structures were converged on r²SCAN+rVV10's own forces, to 0.03 eV/Å unless a doubt says otherwise, by our optimiser, in which a learned potential only chooses the next point. Each energy is then a single point with a search for lower electronic states, magnetic ones included. The values in HSE06-D3(BJ), rev-vdW-DF2 and RPBE are such single points on r²SCAN+rVV10's structures, and not those methods' own minima or saddles. RPBE has no dispersion term, so can put a state that dispersion binds, as it does a large adsorbed molecule, far too high.", "search": "Each slab was relaxed by DFT from the built lattice, with no search for rebuilt forms, so a lower form may exist."}, "known_errors": ["This sort of step missed our check against measurements. Against 6 measured segregation enthalpies on Si(001) and Ge(001), r²SCAN+rVV10 was off by 0.29 eV on average (53% of their mean size), and too low in 4. On the same structures the error was 0.30 eV (53%) in HSE06-D3(BJ), 0.26 eV (47%) in rev-vdW-DF2, 0.28 eV (51%) in RPBE. Of 9 differences over 0.3 eV between those cases, r²SCAN+rVV10 had the right sign in 8, and was off by 0.39 eV (72%) on average. The references are all one laboratory's, from growth that may not have reached equilibrium, and no compound was checked.", "On our structures, mostly of non-metals, VASP's single points repeated 133 of r²SCAN+rVV10's barriers to 0.008 eV on average (1% of their mean size), and 159 reaction energies to 0.012 eV (1%). A finer k-mesh moved such values by under 0.01 eV on average (under 1%), and by 0.17 eV at most.", "Segregation energies can depend more on the k-mesh than that average, where the dopant gives a carrier. A dopant can also give its carrier to the surface's own states, and its energy then needn't have levelled off by the deep reference's layer.", "Energies are electronic ones, extrapolated to no smearing, with no zero-point, thermal or entropy terms and no spin–orbit coupling. They hold for this slab and coverage, and the slab's size wasn't varied for this case."], "values": [{"quantity": "segregation energy to the top atomic layer", "definition": "The neutral slab's energy with the Be atom there, less that with it in the sixth atomic layer, so it's negative where the shallower site is favoured. There is one Be atom to 180 Å² of the face, so neither state is the dilute bulk's.", "eV": {"r²SCAN+rVV10": 0.3, "HSE06-D3(BJ)": 0.29, "rev-vdW-DF2": 0.45, "RPBE": 0.45}, "agreement": "The slab's 3 methods with dispersion agree on the sign, and span 0.16 eV, or 53% of r²SCAN+rVV10's value. RPBE, without dispersion, has the same sign as r²SCAN+rVV10."}, {"quantity": "segregation energy to the second atomic layer", "definition": "As for the value before, at this site.", "eV": {"r²SCAN+rVV10": 0.13, "HSE06-D3(BJ)": 0.09, "rev-vdW-DF2": 0.15, "RPBE": 0.16}, "agreement": "The slab's 3 methods with dispersion agree on the sign, and span 0.06 eV, or 46% of r²SCAN+rVV10's value. RPBE, without dispersion, has the same sign as r²SCAN+rVV10."}, {"quantity": "segregation energy to the third atomic layer", "definition": "As for the value before, at this site.", "eV": {"r²SCAN+rVV10": 0.0, "HSE06-D3(BJ)": -0.02, "rev-vdW-DF2": 0.0, "RPBE": 0.0}, "agreement": "The slab's 3 methods with dispersion span 0.02 eV."}, {"quantity": "segregation energy to the fourth atomic layer", "definition": "As for the value before, at this site.", "eV": {"r²SCAN+rVV10": -0.01, "HSE06-D3(BJ)": -0.02, "rev-vdW-DF2": 0.0, "RPBE": 0.02}, "agreement": "The slab's 3 methods with dispersion span 0.02 eV."}], "notes": ["HSE06-D3(BJ)'s values are less sure, since the program warned of the state “Be in the top atomic layer”, the state “Be in the second atomic layer”, the state “Be in the third atomic layer”, the state “Be in the fourth atomic layer” and the state “Be in the sixth atomic layer” (gap may close).", "In HSE06-D3(BJ) the atoms' moments differ much from r²SCAN+rVV10's in the state “Be in the second atomic layer”, the state “Be in the third atomic layer”, the state “Be in the fourth atomic layer” and the state “Be in the sixth atomic layer”."], "states": {"about": "All of these are r²SCAN+rVV10's, unless a key names another method. An atom's number is its place in the cell, and a bonded neighbour is any atom within about 1.3 times the sum of the covalent radii, which at a saddle can be a mere contact. Atoms' moments are Hirshfeld's. A slab's gap and edges are those of the whole thin slab at its k-points, surface states and underside included, so they aren't the material's own. Those points omit Γ, so they can overstate even the slab's gap, and serve only to compare states. The dipole is the whole cell's, and is positive where its positive end is on top.", "each": [{"state": "Be in the top atomic layer", "formula": "BeIn₅₃Sb₅₄H₁₂", "forms_relaxed_by_dft": 1, "bonded_neighbours_Å": {"Be8": "Sb20 2.43, Sb4 2.45, Sb5 2.45"}, "bader_charges_e": {"Be8": 1.45}, "moments_muB": {"cell": 1.0, "Sb5": 0.16, "Sb4": 0.12}, "gap_eV": {"r²SCAN+rVV10": 0.09, "HSE06-D3(BJ)": 0.17}, "band_edges_from_the_vacuum_eV": {"HSE06-D3(BJ)": {"highest_filled": -5.11, "lowest_empty": -4.94}}, "dipole_e_Å": 0.04, "positions_Å": "Sb4 2.57 4.89 25.96; Sb5 6.66 4.92 25.93; Be8 4.60 6.02 25.18; Sb20 4.61 7.92 23.67"}, {"state": "Be in the second atomic layer", "formula": "BeIn₅₃Sb₅₄H₁₂", "forms_relaxed_by_dft": 1, "bonded_neighbours_Å": {"Be16": "Sb4 2.48, Sb28 2.51, Sb13 2.52, Sb14 2.52"}, "bader_charges_e": {"Be16": 1.45}, "gap_eV": {"r²SCAN+rVV10": 0.0, "HSE06-D3(BJ)": 0.07}, "dipole_e_Å": -0.01, "positions_Å": "Sb4 2.31 4.32 25.75; Sb13 0.25 1.77 23.43; Sb14 4.36 1.77 23.44; Be16 2.31 3.22 23.53; Sb28 2.31 4.64 21.46"}, {"state": "Be in the third atomic layer", "formula": "BeIn₅₃Sb₅₄H₁₂", "forms_relaxed_by_dft": 1, "bonded_neighbours_Å": {"Be32": "Sb20 2.49, Sb44 2.49, Sb29 2.52, Sb28 2.52"}, "bader_charges_e": {"Be32": 1.46}, "gap_eV": {"r²SCAN+rVV10": 0.0, "HSE06-D3(BJ)": 0.06}, "dipole_e_Å": 0.1, "positions_Å": "Sb20 4.62 7.96 23.14; Sb28 2.56 5.00 21.22; Sb29 6.68 4.99 21.22; Be32 4.62 6.45 21.17; Sb44 4.61 7.88 19.13"}, {"state": "Be in the fourth atomic layer", "formula": "BeIn₅₃Sb₅₄H₁₂", "forms_relaxed_by_dft": 1, "bonded_neighbours_Å": {"Be40": "Sb28 2.50, Sb52 2.51, Sb38 2.51, Sb37 2.51"}, "bader_charges_e": {"Be40": 1.46}, "gap_eV": {"r²SCAN+rVV10": 0.0, "HSE06-D3(BJ)": 0.06}, "dipole_e_Å": 0.18, "positions_Å": "Sb28 2.31 4.61 20.95; Sb37 0.25 1.74 18.88; Sb38 4.37 1.74 18.88; Be40 2.31 3.18 18.91; Sb52 2.31 4.61 16.85"}, {"state": "Be in the sixth atomic layer", "formula": "BeIn₅₃Sb₅₄H₁₂", "forms_relaxed_by_dft": 1, "bonded_neighbours_Å": {"Be64": "Sb52 2.50, Sb76 2.51, Sb62 2.51, Sb61 2.52"}, "bader_charges_e": {"Be64": 1.46}, "gap_eV": {"r²SCAN+rVV10": 0.0, "HSE06-D3(BJ)": 0.05}, "dipole_e_Å": 0.35, "positions_Å": "Sb52 2.31 4.62 16.31; Sb61 0.25 1.72 14.29; Sb62 4.37 1.72 14.29; Be64 2.31 3.17 14.27; Sb76 2.31 4.59 12.20"}]}, "run_times": ["r²SCAN+rVV10 relaxation in our DFT code, with the learned potential PET-MAD choosing the steps, 5 runs (120 atoms): 402 to 1,325 s each on 32 vCPUs (AMD EPYC, Intel Xeon).", "r²SCAN+rVV10 single point in our DFT code, with a search for lower electronic states, 5 runs (120 atoms): 265 to 589 s each on 32 vCPUs (AMD EPYC, Intel Xeon).", "rev-vdW-DF2 single point in our DFT code, with a search for lower electronic states, 5 runs (120 atoms): 156 to 320 s each on 32 vCPUs (AMD EPYC, Intel Xeon).", "RPBE single point in our DFT code, with a search for lower electronic states, 5 runs (120 atoms): 119 to 399 s each on 32 vCPUs (AMD EPYC, Intel Xeon).", "HSE06-D3(BJ) single point in our DFT code, with a search for lower electronic states, 5 runs (120 atoms): 48 to 56 s each on one H100."]}